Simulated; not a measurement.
{"formula": "MgMn2(PO4)2", "space_group": "Amm2", "property": "orbital make-up of the electronic states", "method": {"name": "r²SCAN+U (U = 1.7 eV on Mn), with Löwdin's projections of the states", "program": "our DFT code", "known_error": "In our tests on eleven compounds of Cr to Ni, VASP's U, which acts on other orbitals than our DFT code's, gave the d states 1 to 9 points more of the valence edge, in one made the lowest empty state another band's, and moved the d states' centre up by up to 0.4 eV and the anion's p down by up to 0.6 in the five where those were compared, while another choice of orbitals often changes a share by 10 to 60% of itself."}, "notes": ["Our DFT code projects the states on free atoms' orbitals, made orthogonal by Löwdin's method, and our own script averages over energy, so counts and shares are approximate.", "A shell's centre is the mean energy of the middle 80% of its filled states, over all its element's atoms, and its marks are the means around their 10% and 90% points. Its count includes its share of the bonds, so a formally empty shell has one too.", "What a shell has below the lowest energy that is counted, as in the 2s bands of N, O and F, is left out, so its count can be short.", "Energies are from the valence-band top, and states are counted down to −12 eV. A shell may have gaps between its marks, so its centre is a mean and needn't be a level. Weight in a distant band can pull a mark far out, and the centre too.", "The U lowers the filled states of the shell that it acts on and raises the empty ones, so these figures depend on its size.", "The shares of the highest filled and the lowest empty state are means over any states that are degenerate with them. Those within 0.3 eV can differ, since a flatter band nearby can outweigh that state.", "The remaining notes are on the crystal's structure and ground state.", "In our tests on oxides of divalent Mn or Ni, the gap in r²SCAN with a U was mostly too narrow, by up to 1.8 eV.", "r²SCAN+U can choose the wrong magnetic order, or give one to a crystal that really has none."], "caution": "Some of these results are doubtful; see the notes after them.", "structure": {"cell": {"a": 6.361, "b": 5.572, "c": 8.35}, "sites": [["Mg", "2a", 0, 0, 0], ["Mn", "4c", 0.268, 0, 0.3364], ["P", "2a", 0, 0, 0.6782], ["P", "2b", 0.5, 0, 0.9716], ["O", "4c", 0.1957, 0, 0.5775], ["O", "4c", 0.2977, 0, 0.0763], ["O", "4d", 0, 0.2204, 0.7988], ["O", "4e", 0.5, 0.227, 0.8671]], "relaxed_in": "r²SCAN+U (U = 1.7 eV on Mn)", "starting_structure": "a calculated one from the Materials Project"}, "values": {"filled_shells": {"Mn 3d": {"electrons_per_atom": 5.2, "centre_eV": -2.12, "lower_mark_eV": -5.0, "upper_mark_eV": -0.3}, "P 3p": {"electrons_per_atom": 1.1, "centre_eV": -6.31, "lower_mark_eV": -7.2, "upper_mark_eV": -3.3}, "O 2p": {"electrons_per_atom": 5.1, "centre_eV": -4.11, "lower_mark_eV": -7.4, "upper_mark_eV": -1.5}}, "shares_within_0.3_eV_of_the_valence_band_top_percent": {"Mn 3d": 55, "O 2p": 39, "P 3p": 1, "the rest": 5}, "shares_within_0.3_eV_of_the_conduction_band_bottom_percent": {"O 2p": 4, "Mn 3d": 2, "the rest": 94}, "shares_of_the_highest_filled_state_percent": {"Mn 3d": 54, "O 2p": 40, "P 3p": 1, "the rest": 5}, "shares_of_the_lowest_empty_state_percent": {"O 2p": 1, "Mn 3d": 1, "the rest": 97}}, "ground_state": {"method": "r²SCAN+U", "program": "our DFT code", "energy_above_hull_meV_per_atom": 80, "magnetic_order": "antiferromagnetic"}, "notes_on_the_results": {"notes": ["The rest of the states lies in shells that aren't named, such as most elements' outer s, or in no orbital, as between the atoms. At the conduction-band bottom it is so large that the named shells are a poor description. Most metals' empty p shells aren't projected on, so their neighbours' counts and shares take in part of that weight.", "The remaining notes are on the crystal's structure and ground state.", "Another structure of this formula, one from the Materials Project in space group P-1, lies 47 meV per atom below the crystal."]}, "run_times": {"this_property": ["Our DFT code, r²SCAN+U single point with density of states (13 atoms, 144 k-points, 1,296-point k-mesh for the density of states, spin-polarised): 1.8 min on 16 vCPUs (Intel Xeon)."]}}